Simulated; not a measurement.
{"material": "amorphous SiO₂/largely crystalline HfO₂ with an oxide layer of 75% Lu and 25% Ho", "family": "dipole layers between amorphous silica and largely crystalline hafnia", "design": {"dopant": "Ho", "codopant": "Lu", "share": 75}, "added_cations_1e14_per_cm2": {"Ho": 1.81, "Lu": 5.44}, "method": "Learned potentials made this structure. NEP89 quenched the two films, and PET-MAD relaxed them, and then, with every mass set to 25 u, melted the middle of the stack at 5000 K, held it at 3200 K for 4.5 ps, cooled it to 1400 K in 9 ps and then to 100 K, and relaxed it. r²SCAN in our DFT code at 500 eV (PAW, Γ point, dipole correction) then relaxed it for up to 12 steps, towards 0.12 eV/Å. Atoms tagged 0 stayed where the potentials put them, and those tagged 2 moved as one body. The undoped stacks' and crystalline oxides' values were calculated beforehand in our DFT code, with the same PAW files. A threshold shift is the vacuum step of a blank, which is the same stack with a layer of HfO₂, less this stack's. The learned potential is poor for open 4f shells, so it melted Y in place of Ho, and only the DFT relaxation tells the two apart. There Ho is trivalent, with its 4f electrons held in the core, so their levels are left out of the gap.", "check_against_measurements": "This method missed its check: for six elements, differences between mean shifts were 0.32 V off, where 0.25 was allowed and predicting no change gives 0.44. That supports a large change's direction, and not its size. The other quantities are unchecked. No measured shift was compared for Ho. No measured shift was compared for Lu.", "limits": "There is no silicon channel, gate metal or fixed charge, and the layer was put at the interface by hand. The potentials have no explicit long-range electrostatics. PET-MAD's energies favour large dipoles more than r²SCAN's do, so it probably exaggerates differences between layers. The slab's free faces can set its gap. The melt's height is fixed by an assumed volume for each oxide, which the added thickness mostly repeats.", "note": "This is one small glass. Its step scatters from glass to glass by 0.6 to 1.2 V, depending on the layer, so only the mean of many is a prediction. A state's shares are as our DFT code divides it among the atoms, and another division would give other shares.", "caution": "Some of these results are doubtful; see the notes after them.", "zero_of_the_shifts": "The blank only adds HfO₂ to HfO₂, which should shift nothing, yet its vacuum step lies 0.26 ± 0.05 V from that of the stack with no layer, for an unknown cause. So the zero of these shifts is unsure by about that much, and those from the blank were mostly more negative than the measured ones. This layer's mean shift is negative from the blank and positive from the stack with no layer, so the calculation doesn't show which way it moves a threshold.", "threshold_shift_of_all_cells_V": {"mean": -0.136, "standard_error": 0.077, "cells": 128, "mean_from_the_stack_with_no_layer": 0.129}, "r2SCAN": {"vacuum_step_hafnia_less_silica_eV": -0.896, "slab_gap_eV": 4.049, "highest_filled_state_shares": {"O": 0.95, "Si": 0.0, "Hf": 0.04, "Lu": 0.0, "Ho": 0.0}, "lowest_empty_state_shares": {"O": 0.46, "Si": 0.0, "Hf": 0.53, "Lu": 0.01, "Ho": 0.0}, "threshold_shift_V": -0.072, "largest_force_left_eV_per_angstrom": 0.105, "dopants": {"Ho": {"effective_coordination_number": 5.02, "oxygen_bond_angstrom": 2.26, "share_of_its_oxygens_on_Si": 0.64, "share_of_its_oxygens_on_Hf": 0.45}, "Lu": {"effective_coordination_number": 5.19, "oxygen_bond_angstrom": 2.197, "share_of_its_oxygens_on_Si": 0.54, "share_of_its_oxygens_on_Hf": 0.46}}, "Si_O_Si_bridges": 41, "oxygens_on_one_Si": 14, "O_O_bonds": 0}, "structure_from_the_learned_potentials": {"cell_angstrom": [10.5, 10.5, 29.0], "elements": "O O O Si O O Si O O Si Si Si O O Si Si O Si O Si O Si Si Si O O Si O Si O O O Si Si O O Si O O Si O O Si O O O O O O O O O O Si O Si Si O O Si O O O O O O O O Si O O O O Hf Hf O O O O O O O O Hf Hf O O Hf O O O Hf O O O O Hf Hf O O O O Hf O Hf O O O Hf O Hf Hf O O O O O Hf Hf Hf O O O Hf Hf O O Hf O Hf O O O Hf O Hf O O O O Hf O Hf O Lu O Ho O Lu O O O O O O Lu O Ho O Lu O Lu Lu O", "tags": "01101111001111000100001000001101110101111011110100001100111001111000101021211221222121121211111111222211122221221211122112212211122222112112221111111111111111111111", "positions_angstrom": [[9.99, 1.163, 5.311], [6.828, 1.337, 10.831], [1.281, 3.914, 16.495], [6.334, 0.602, 7.101], [10.165, 8.393, 9.272], [5.218, 6.211, 17.888], [8.244, 6.286, 11.449], [0.476, 9.699, 11.308], [8.33, 4.993, 7.804], [7.31, 4.896, 9.068], [0.03, 1.878, 9.262], [4.39, 8.659, 9.83], [8.25, 9.642, 10.791], [0.127, 3.018, 10.44], [10.016, 8.405, 7.692], [2.273, 7.023, 6.921], [2.165, 5.665, 6.023], [4.036, 4.223, 11.715], [5.89, 4.426, 8.387], [10.462, 2.546, 6.1], [2.137, 4.033, 8.092], [7.879, 7.685, 5.878], [3.589, 7.22, 12.132], [8.198, 4.75, 6.187], [9.816, 9.944, 7.191], [5.176, 10.099, 6.549], [4.969, 8.501, 6.771], [7.59, 0.715, 6.082], [6.844, 2.925, 11.238], [7.524, 6.218, 9.979], [8.616, 7.689, 7.315], [9.684, 6.156, 15.32], [0.254, 4.43, 11.241], [9.727, 8.858, 10.732], [2.608, 6.528, 8.446], [7.72, 3.662, 10.084], [9.007, 10.452, 5.866], [3.206, 4.556, 10.381], [4.071, 7.249, 10.6], [7.734, 0.417, 9.84], [3.552, 3.179, 12.824], [3.49, 7.952, 6.326], [1.476, 2.278, 16.347], [9.372, 7.51, 11.565], [9.114, 1.152, 9.531], [7.472, 9.086, 20.268], [8.546, 9.016, 5.114], [1.072, 4.559, 12.638], [6.987, 0.029, 8.466], [0.841, 7.789, 6.97], [8.214, 6.169, 5.344], [1.482, 3.083, 5.74], [5.453, 9.46, 10.724], [6.985, 1.903, 14.033], [6.249, 7.796, 6.033], [5.566, 3.624, 6.988], [2.223, 5.172, 9.258], [5.459, 3.728, 11.166], [1.265, 0.874, 9.488], [2.477, 4.132, 6.508], [10.492, 2.224, 7.683], [9.302, 5.066, 11.729], [4.062, 5.648, 12.623], [2.91, 9.409, 9.778], [2.06, 7.488, 12.42], [5.664, 2.043, 7.301], [4.088, 3.887, 6.36], [4.992, 8.235, 8.36], [1.877, 10.368, 10.611], [6.736, 4.058, 5.94], [0.836, 5.431, 10.07], [9.41, 3.754, 5.757], [3.598, 0.395, 21.872], [2.616, 8.212, 15.392], [2.186, 5.652, 22.357], [2.127, 9.973, 14.564], [0.831, 0.125, 18.823], [8.806, 2.153, 23.837], [8.808, 9.149, 23.838], [2.434, 6.544, 19.516], [1.07, 0.402, 22.072], [6.322, 3.904, 22.072], [0.748, 9.153, 23.884], [8.67, 7.906, 15.554], [10.102, 0.402, 23.464], [8.251, 0.861, 14.18], [5.142, 3.483, 18.135], [2.186, 9.152, 22.357], [0.005, 1.596, 16.088], [8.807, 5.654, 23.839], [7.018, 8.427, 14.563], [6.343, 10.326, 19.071], [9.898, 2.448, 19.881], [2.475, 1.586, 17.408], [7.898, 5.634, 20.196], [4.587, 8.139, 13.052], [1.26, 8.13, 19.006], [5.97, 7.926, 17.078], [8.85, 7.396, 21.88], [3.556, 9.15, 23.83], [8.85, 0.398, 21.881], [0.748, 2.153, 23.885], [2.743, 0.695, 19.186], [6.883, 2.481, 20.219], [8.384, 3.681, 19.695], [6.322, 0.404, 22.072], [3.597, 3.899, 21.874], [1.069, 3.902, 22.069], [4.85, 7.402, 23.459], [5.218, 8.57, 18.909], [7.438, 9.153, 22.365], [2.184, 2.153, 22.357], [7.961, 7.792, 17.691], [5.996, 2.152, 23.885], [8.217, 0.676, 18.697], [2.525, 9.239, 20.153], [9.351, 9.687, 16.185], [4.849, 0.401, 23.457], [10.102, 3.902, 23.463], [6.026, 4.532, 16.727], [6.431, 10.062, 17.115], [1.071, 7.401, 22.071], [6.323, 7.404, 22.074], [4.799, 3.176, 20.018], [4.85, 3.902, 23.458], [5.996, 5.652, 23.886], [10.268, 6.588, 18.582], [4.336, 6.853, 19.721], [4.999, 5.154, 20.265], [7.436, 2.153, 22.364], [3.555, 2.15, 23.827], [3.557, 5.653, 23.829], [0.75, 5.651, 23.884], [10.102, 7.401, 23.463], [1.896, 8.426, 17.168], [8.648, 7.445, 19.585], [3.599, 7.398, 21.872], [4.789, 1.007, 19.324], [10.084, 8.807, 19.986], [8.847, 3.9, 21.881], [7.437, 5.653, 22.366], [5.996, 9.154, 23.885], [9.76, 0.44, 19.894], [2.728, 2.341, 20.226], [10.477, 10.436, 14.556], [2.274, 2.271, 14.899], [8.249, 1.024, 16.553], [7.155, 6.489, 12.574], [0.364, 6.609, 13.384], [2.606, 0.585, 11.816], [8.292, 4.06, 17.709], [6.91, 6.26, 15.932], [6.849, 2.672, 15.477], [5.673, 0.943, 13.62], [7.291, 2.953, 12.797], [5.725, 6.552, 14.169], [4.524, 7.916, 15.684], [6.402, 9.498, 12.654], [4.72, 4.773, 15.258], [2.693, 4.375, 14.511], [9.998, 8.447, 14.058], [10.107, 5.106, 17.035], [3.432, 1.091, 13.588], [1.955, 6.408, 14.863]]}, "structure_after_r2SCAN": {"cell_angstrom": [10.5, 10.5, 29.0], "elements": "O O O Si O O Si O O Si Si Si O O Si Si O Si O Si O Si Si Si O O Si O Si O O O Si Si O O Si O O Si O O Si O O O O O O O O O O Si O Si Si O O Si O O O O O O O O Si O O O O Hf Hf O O O O O O O O Hf Hf O O Hf O O O Hf O O O O Hf Hf O O O O Hf O Hf O O O Hf O Hf Hf O O O O O Hf Hf Hf O O O Hf Hf O O Hf O Hf O O O Hf O Hf O O O O Hf O Hf O Lu O Ho O Lu O O O O O O Lu O Ho O Lu O Lu Lu O", "tags": "01101111001111000100001000001101110101111011110100001100111001111000101021211221222121121211111111222211122221221211122112212211122222112112221111111111111111111111", "positions_angstrom": [[9.99, 1.163, 5.311], [6.814, 1.331, 10.787], [1.335, 3.79, 16.378], [6.334, 0.602, 7.101], [10.166, 8.384, 9.268], [5.341, 6.049, 17.768], [8.275, 6.224, 11.426], [0.463, 9.673, 11.307], [8.33, 4.993, 7.804], [7.31, 4.896, 9.068], [0.035, 1.819, 9.242], [4.404, 8.638, 9.831], [8.241, 9.613, 10.794], [0.167, 2.945, 10.422], [10.016, 8.405, 7.692], [2.273, 7.023, 6.921], [2.165, 5.665, 6.023], [4.064, 4.179, 11.669], [5.89, 4.426, 8.387], [10.462, 2.546, 6.1], [2.137, 4.033, 8.092], [7.879, 7.685, 5.878], [3.624, 7.17, 12.082], [8.198, 4.75, 6.187], [9.816, 9.944, 7.191], [5.176, 10.099, 6.549], [4.969, 8.501, 6.771], [7.59, 0.715, 6.082], [6.871, 2.909, 11.197], [7.531, 6.213, 9.969], [8.616, 7.689, 7.315], [9.762, 6.048, 15.182], [0.287, 4.359, 11.204], [9.716, 8.828, 10.731], [2.608, 6.528, 8.446], [7.754, 3.648, 10.05], [9.007, 10.452, 5.866], [3.226, 4.532, 10.349], [4.139, 7.201, 10.562], [7.733, 0.392, 9.842], [3.605, 3.109, 12.757], [3.49, 7.952, 6.326], [1.478, 2.15, 16.206], [9.373, 7.462, 11.528], [9.119, 1.11, 9.53], [7.56, 8.89, 20.096], [8.546, 9.016, 5.114], [1.123, 4.47, 12.583], [6.987, 0.029, 8.466], [0.841, 7.789, 6.97], [8.214, 6.169, 5.344], [1.482, 3.083, 5.74], [5.449, 9.451, 10.728], [7.036, 1.786, 13.924], [6.249, 7.796, 6.033], [5.566, 3.624, 6.988], [2.234, 5.167, 9.25], [5.504, 3.739, 11.122], [1.248, 0.78, 9.417], [2.477, 4.132, 6.508], [10.492, 2.224, 7.683], [9.345, 5.014, 11.696], [4.08, 5.599, 12.575], [2.902, 9.337, 9.768], [2.09, 7.448, 12.324], [5.664, 2.043, 7.301], [4.088, 3.887, 6.36], [4.992, 8.235, 8.36], [1.862, 10.309, 10.568], [6.736, 4.058, 5.94], [0.837, 5.389, 10.047], [9.41, 3.754, 5.757], [3.672, 0.188, 21.686], [2.708, 8.114, 15.256], [2.26, 5.445, 22.171], [2.202, 9.876, 14.462], [0.888, -0.045, 18.632], [8.881, 1.946, 23.651], [8.883, 8.942, 23.652], [2.533, 6.34, 19.358], [1.145, 0.195, 21.886], [6.396, 3.696, 21.886], [0.823, 8.946, 23.698], [8.718, 7.792, 15.42], [10.177, 0.194, 23.278], [8.265, 0.697, 13.998], [5.19, 3.321, 17.969], [2.261, 8.945, 22.172], [-0.005, 1.498, 15.965], [8.882, 5.446, 23.653], [7.044, 8.336, 14.493], [6.414, 10.174, 18.943], [9.947, 2.258, 19.7], [2.5, 1.439, 17.228], [7.966, 5.438, 20.017], [4.609, 8.082, 13.021], [1.345, 7.907, 18.85], [6.064, 7.782, 16.969], [8.924, 7.189, 21.694], [3.631, 8.943, 23.644], [8.925, 0.19, 21.695], [0.822, 1.946, 23.699], [2.797, 0.496, 18.985], [6.938, 2.264, 20.031], [8.432, 3.478, 19.524], [6.397, 0.197, 21.886], [3.671, 3.692, 21.688], [1.143, 3.695, 21.883], [4.924, 7.195, 23.273], [5.304, 8.41, 18.796], [7.512, 8.946, 22.179], [2.259, 1.946, 22.171], [8.073, 7.652, 17.538], [6.07, 1.945, 23.7], [8.289, 0.489, 18.537], [2.582, 9.046, 19.983], [9.404, 9.571, 16.028], [4.924, 0.194, 23.272], [10.177, 3.694, 23.277], [6.122, 4.388, 16.609], [6.489, 9.914, 16.993], [1.146, 7.194, 21.885], [6.398, 7.196, 21.888], [4.837, 2.97, 19.832], [4.924, 3.695, 23.272], [6.071, 5.445, 23.7], [10.351, 6.377, 18.447], [4.437, 6.662, 19.578], [5.065, 4.951, 20.11], [7.511, 1.946, 22.178], [3.629, 1.943, 23.642], [3.631, 5.446, 23.643], [0.824, 5.444, 23.698], [10.176, 7.194, 23.277], [1.998, 8.283, 17.037], [8.739, 7.257, 19.435], [3.673, 7.191, 21.687], [4.832, 0.835, 19.116], [10.174, 8.616, 19.818], [8.922, 3.693, 21.695], [7.512, 5.446, 22.18], [6.071, 8.947, 23.699], [9.839, 0.243, 19.722], [2.77, 2.129, 20.04], [10.54, 10.334, 14.396], [2.224, 2.163, 14.735], [8.292, 0.854, 16.421], [7.189, 6.371, 12.552], [0.417, 6.514, 13.3], [2.586, 0.575, 11.738], [8.312, 3.888, 17.54], [7.0, 6.119, 15.803], [6.928, 2.499, 15.388], [5.705, 0.859, 13.521], [7.338, 2.901, 12.748], [5.738, 6.43, 14.1], [4.586, 7.755, 15.62], [6.444, 9.432, 12.643], [4.792, 4.63, 15.149], [2.737, 4.285, 14.46], [10.043, 8.353, 13.925], [10.123, 4.946, 16.876], [3.466, 0.998, 13.499], [2.028, 6.322, 14.752]]}, "notes_on_the_results": {"known_limit": "Where our DFT code holds a lanthanide's 4f shell in the core, it uses pslibrary's PAW files with an added f projector. That projector was set by agreement with VASP, so a repeat in VASP isn't wholly independent. "}, "run_times": ["melt and quench of 2 cells with the learned potential PET-MAD, 64 runs (164 atoms): 2,231 to 6,120 s each on 4 vCPUs (AMD EPYC, Intel Xeon).", "r²SCAN relaxation in our DFT code, 128 runs (164 atoms): 119 to 1,340 s each on 16 vCPUs (AMD EPYC, Intel Xeon).", "HSE06 single point in our DFT code, 4 runs (164 atoms): 562 to 1,025 s each on 16 vCPUs (AMD EPYC, Intel Xeon)."]}